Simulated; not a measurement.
{"formula": "La3Ga2CrO9", "space_group": "P-3m1", "property": "Bader charges", "method": {"name": "r²SCAN+U (U = 1 eV on Cr), with Bader's analysis of the density", "program": "our DFT code", "known_error": "In our tests on over 100 crystals, our DFT code's and VASP's mean charges of an element differed by 0.01 e in the median, and by about 0.3 e at most, in perchlorates, where our DFT code's match a calculation with all the electrons."}, "notes": ["A Bader charge is not an oxidation state: in a salt it's usually smaller, and in an alloy it also counts how the atoms share the space.", "Our own script averages the atoms' charges, and gives any maximum of the density on a bond between two like atoms of a non-metal or metalloid to those atoms.", "The remaining notes are on the crystal's structure and ground state.", "In our tests on oxides, the gap in r²SCAN with a U missed measured ones by 0.5 eV on average, and was about as often too wide as too narrow.", "r²SCAN+U can choose the wrong magnetic order, or give one to a crystal that really has none."], "values": {"mean_charges_e": {"La": 2.17, "Ga": 2.03, "Cr": 1.86, "O": -1.38}, "mean_basin_volumes_Å3": {"La": 17.6, "Ga": 6.2, "Cr": 7.0, "O": 11.4}}, "structure": {"cell": {"a": 5.485, "c": 6.718}, "sites": [["La", "1a", 0, 0, 0], ["La", "2d", "1/3", "2/3", 0.3347], ["Ga", "2d", "1/3", "2/3", 0.8342], ["Cr", "1b", 0, 0, 0.5], ["O", "3e", 0.5, 0, 0], ["O", "6i", 0.1671, 0.8329, 0.6671]], "relaxed_in": "r²SCAN+U (U = 1 eV on Cr)", "starting_structure": "a calculated one from the Alexandria database"}, "ground_state": {"method": "r²SCAN+U", "program": "our DFT code", "energy_above_hull_meV_per_atom": 42, "magnetic_order": "antiferromagnetic"}, "run_times": {"this_property": ["Our DFT code, r²SCAN+U single point with Bader charges (30 atoms, 144 k-points, spin-polarised): 70 s on 16 vCPUs (AMD EPYC)."]}}